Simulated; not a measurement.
{"formula": "Ca2MgN2", "space_group": "P2_1/c", "property": "band gap under pressure", "method": {"name": "r²SCAN, from cells of slightly less and more volume with the shape and atoms relaxed, at 0 K", "program": "dft", "known_error": "In our tests of r²SCAN on nine mostly stiff crystals without moments, the gap's dE/d ln V was on average 1.0 eV from the measured one and its dE/dP 7 meV per GPa, though a soft crystal's error per GPa can be many times that."}, "notes": ["The remaining notes are on the crystal's structure and ground state.", "The gap in r²SCAN is typically 20 to 30% too narrow, by our tests."], "structure": {"cell": {"a": 6.273, "b": 8.143, "c": 6.187, "beta": 97.3}, "sites": [["Ca", "4e", 0.0682, 0.1326, 0.1973], ["Ca", "4e", 0.3343, 0.6326, 0.9464], ["Mg", "4e", 0.3732, 0.1132, 0.8865], ["N", "4e", 0.2715, 0.5938, 0.558], ["N", "4e", 0.2793, 0.1577, 0.5504]], "relaxed_in": "r²SCAN", "starting_structure": "a calculated one from the Materials Project"}, "values": {"gap_slope_with_pressure_meV_per_GPa": 112, "gap_slope_with_log_volume_eV": -5.94, "least_direct_gap_slope_with_log_volume_eV": -5.94, "hydrostatic_bulk_modulus_GPa": 53.0}, "ground_state": {"method": "r²SCAN", "program": "dft", "energy_above_hull_meV_per_atom": 61, "band_gap_eV": 1.93, "magnetic_order": "none"}, "notes_on_the_results": {"notes": ["With 2% less and more volume (steps of 0.02 in ln V), and the shape and atoms relaxed, the pressure changes by +1.09 and −1.03 GPa, which is a bulk modulus of 53.0 GPa. Each 1% of volume changes a by 0.52%, b by 0.40% and c by 0.18%, and the angles too.", "The r²SCAN gap changes by +127 meV when squeezed and by −111 meV when stretched, so dE/d ln V is −5.94 eV and dE/dP is 112.1 meV per GPa.", "The gap stays direct, so the least direct gap has nearly the same slope."]}, "run_times": {"this_property": ["r²SCAN relaxation in a fixed cell, 9 runs (20 atoms, 126 k-points): from 8 s to 51 s (both of those: 3 steps) on 16 vCPUs, summing to 3.8 min.", "r²SCAN single point with band energies, 3 runs (20 atoms, 36 k-points, bands at 54 k-points): 12 to 14 s each on 16 vCPUs, summing to 39 s.", "Together these used 71 vCPU-minutes."]}}